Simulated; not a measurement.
{"formula": "ReTeS", "space_group": "F-43m", "property": "Seebeck coefficient against doping and temperature", "of": {"carriers": "electrons"}, "method": {"name": "Boltzmann equation at a constant relaxation time, on HSE06's bands with spin–orbit coupling, as our own script fitted them to its levels and r²SCAN's", "program": "The DFT code and BoltzTraP2 26.3.1", "known_error": "In our tests on five undoped semimetals at 300 K, it had the wrong sign in two, and missed the measured coefficients by 8 to 79 μV/K, while it gave another, Fe₂VAl, a false gap of about 1 eV. In later tests with the DFT code on ScAs and WSi₂, whose bands overlap by over 1 eV, it had the right signs, and missed their small coefficients by up to 7 μV/K. In our tests on 16 doped crystals with gaps under 1 eV in r²SCAN, it missed 66 measured coefficients by 20 μV/K in the median, and nine in ten by under 70."}, "notes": ["BoltzTraP2 interpolated the bands from 42 k-points that symmetry leaves distinct, and misses further points near the edges by about 5 meV.", "The undoped values hang on the gap, and the coefficient above all on the assumption that electrons and holes have the same relaxation time. At 300 K they hold only for a perfect crystal, since a real one's defects can outnumber so few carriers.", "Each mass is that of one parabolic band with as many electrons and the same conductivity or Seebeck coefficient. Those are of the electrons alone, and count the undoped crystal's own among them.", "While one sign of carrier conducts, the coefficient depends on how the relaxation time changes with energy, and not on its length. The second set of values has scattering in proportion to the density of states, which in doped crystals missed measurements by more, nearly always falling short, and sometimes had the wrong sign.", "The highest power factor is sought among the dopings of 10¹⁷ to 10²¹ per cm³ that give the coefficient the carriers' own sign, and leave the Fermi level within 0.5 eV of the gap.", "Doping only moves the Fermi level in the static crystal's bands, which is crude at 10²¹ per cm³. Phonon drag and polarons are left out, and whether the crystal can be so doped or so heated isn't calculated.", "The remaining notes are on the crystal's structure and ground state.", "With spin–orbit coupling a gap in r²SCAN is usually too narrow, so it needn't be nearer the real one than the gap without."], "caution": "Some of these results are doubtful; see the notes after them.", "values": {"net_doping_per_cm3": [1e+18, 1e+19, 1e+20, 1e+21], "seebeck_coefficient_microvolt_per_K": {"300 K": [-485, -289, -118, -49], "600 K": [-17, -386, -229, -103], "900 K": [212, 99, -278, -157]}, "seebeck_coefficient_with_scattering_by_density_of_states_microvolt_per_K": {"300 K": [-426, -231, -58, 69], "600 K": [226, -269, -141, 21], "900 K": [273, 252, -113, -35]}, "conductivity_over_relaxation_time_1e18_per_ohm_m_s": {"300 K": [0.053, 0.53, 4.5, 17], "600 K": [0.091, 0.29, 2.5, 13], "900 K": [0.79, 0.64, 1.4, 9.4]}, "undoped_seebeck_coefficient_microvolt_per_K": {"300 K": 128, "600 K": 198, "900 K": 221}, "undoped_seebeck_coefficient_with_scattering_by_density_of_states_microvolt_per_K": {"300 K": 422, "600 K": 337, "900 K": 274}, "undoped_conductivity_over_relaxation_time_1e18_per_ohm_m_s": {"300 K": 0.00057, "600 K": 0.1, "900 K": 0.82}, "undoped_carriers_of_each_sign_per_cm3": {"300 K": 4300000000000000.0, "600 K": 9.8e+17, "900 K": 9.5e+18}, "fermi_level_above_the_conduction_band_bottom_eV": {"300 K": [-0.08, -0.02, 0.06, 0.19], "600 K": [-0.22, -0.13, 0.0, 0.15], "900 K": [-0.29, -0.25, -0.1, 0.09]}, "conductivity_mass_in_electron_masses": {"300 K": [0.53, 0.54, 0.63, 1.7], "600 K": [0.98, 0.99, 1.1, 2.2], "900 K": [1.9, 2.0, 2.1, 3.0]}, "seebeck_mass_in_electron_masses": {"300 K": [0.93, 0.93, 0.95, 1.6], "600 K": [1.2, 1.2, 1.3, 1.9], "900 K": [1.8, 1.8, 1.8, 2.2]}, "highest_power_factor_over_relaxation_time_1e10_W_per_m_K2_s": {"300 K": 6.6, "600 K": 15, "900 K": 23}, "doping_at_that_power_factor_per_cm3": {"300 K": 6e+19, "600 K": 3e+20, "900 K": 9e+20}, "seebeck_coefficient_at_that_power_factor_microvolt_per_K": {"300 K": -155, "600 K": -155, "900 K": -161}, "gap_of_these_bands_eV": 0.43}, "structure": {"cell": {"a": 10.136}, "sites": [["Re", "16e", 0.0973, 0.0973, 0.0973], ["Te", "16e", 0.3723, 0.3723, 0.3723], ["S", "16e", 0.8716, 0.8716, 0.8716]], "relaxed_in": "r²SCAN", "starting_structure": "a measured one from the Crystallography Open Database"}, "ground_state": {"method": "r²SCAN", "program": "dft", "energy_above_hull_meV_per_atom": 0, "magnetic_order": "none"}, "notes_on_the_results": {"notes": ["The bands are r²SCAN's, corrected by a fit to HSE06's own levels at 33 k-points. Near the edges the fit misses a point that is left out of it by about 2 meV, on average.", "The bands have a gap of 0.43 eV, against a gap of 0.12 eV in r²SCAN with spin–orbit coupling. HSE06 was made self-consistent on a thin k-mesh, which can widen a narrow gap by about 0.05 eV.", "Within 0.3 eV of their bottom, the conduction bands have minima at X (3 valleys), at a point near k = (0.99, 0.07, 0.07) (3 valleys, in one spin–orbit branch, 0.18 eV higher) and at a point near k = (1, 0.11, 0) (3 valleys, in one spin–orbit branch, 0.30 eV higher). Here k is in the reciprocal axes of the conventional cell. Valleys with a barrier of under 15 meV between them count as one. Where the coupling parts the spins, a valley that is named for a point may lie beside it.", "The undoped crystal's own electrons and holes change the coefficient by 10 μV/K or more up to 10¹⁹ per cm³ at 600 K and up to 10²⁰ at 900 K, and the second set's often at heavier doping and lower temperature too. Those values, of which some even have their sign reversed, hang on the gap, and on giving electrons and holes the same relaxation time.", "The remaining notes are on the crystal's structure and ground state.", "In r²SCAN, a gap as narrow as this crystal's is often half the real one, or less."]}, "run_times": {"this_property": ["r²SCAN+SOC single point with band energies, 3 runs (12 atoms, 4×4×4 k-mesh): from 15 s (bands at 16 k-points) to 35 s (bands at 62 k-points) on 16 vCPUs (AMD EPYC), summing to 66 s.", "r²SCAN+SOC single point with band energies (12 atoms, 4×4×4 k-mesh, bands at 3 k-points): 23 s on 4 vCPUs (AMD EPYC).", "Gaussian-process model of a hybrid's correction to the bands, 3 runs: 2 s each on 4 vCPUs, summing to 6 s.", "HSE06+SOC single point with band energies, 2 runs (12 atoms, 16 k-points, light settings): 2.6 min (bands at 12 k-points) and 3.6 min (bands at 18 k-points) on 16 vCPUs (AMD EPYC).", "BoltzTraP2, band interpolation and Boltzmann transport (12 atoms, 20 bands, 42 irreducible k-points): 7 s on 4 vCPUs (Intel Xeon).", "BoltzTraP2, band interpolation and search for valleys (12 atoms, 20 bands, 42 irreducible k-points): 3 s on 4 vCPUs (Intel Xeon).", "Together these used 2.0 vCPU-hours."]}}